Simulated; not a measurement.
{"formula": "CsNiCr2O8", "space_group": "P-1", "property": "magnetic ground state among collinear orders", "method": {"name": "r²SCAN+U (U = 2.4 eV on Ni and 1 eV on Cr)", "program": "dft", "known_error": "On oxides and halides with a U in our tests, it told rightly whether a magnet has a net moment or is an antiferromagnet in 158 of 184, missed measured ordered moments by 0.3 μB on average, and gave an order to 10 of 11 that really have none. Its competing phases and elements may have used any of our builds. Put on one zero, their energies agreed within 0.13 meV per atom in nine of ten, but about one magnetic run in fifty ended in another state."}, "notes": ["The moments are spins alone, and a site's is that within a sphere whose radius is about 0.4 of its atom's shortest bond.", "A label such as O3 counts that element's sites, in the structure's order.", "In our tests on oxides, the gap in r²SCAN with a U missed measured ones by 0.5 eV on average, and was about as often too wide as too narrow."], "caution": "Some of these results are doubtful; see the notes after them.", "structure": {"cell": {"a": 5.051, "b": 5.099, "c": 8.409, "alpha": 91.67, "beta": 90.34, "gamma": 118.95}, "sites": [["Cs", "1a", 0, 0, 0], ["Ni", "1b", 0, 0, 0.5], ["Cr", "2i", 0.3407, 0.678, 0.3061], ["O", "2i", 0.0567, 0.7397, 0.361], ["O", "2i", 0.2835, 0.3537, 0.3637], ["O", "2i", 0.3228, 0.0466, 0.6307], ["O", "2i", 0.3391, 0.6707, 0.1149]], "relaxed_in": "r²SCAN+U (U = 2.4 eV on Ni and 1 eV on Cr)", "starting_structure": "a calculated one from the Alexandria database"}, "values": {"magnetic_order": "ferromagnetic", "kind_of_order_is_decided_in_this_method": false, "net_moment_μB_per_formula_unit": 1.0, "magnetisation_T": 0.062, "site_moments_μB": {"Ni": 1.05, "Cr": 0.06, "O3": -0.06, "O1": -0.04}, "list_of_orders_from_another_structure_or_filling": [{"order": "parallel spins (1.3 μB on Ni)", "energy_meV_per_magnetic_atom": 0}, {"order": "spins opposed in none of the Ni–Ni pairs at 5.07 Å and all at 8.51 Å (1.3 μB on Ni)", "energy_meV_per_magnetic_atom": 0.2}, {"order": "spins opposed in 1/3 of the Ni–Ni pairs at 5.07 Å and none at 8.51 Å (1.3 μB on Ni)", "energy_meV_per_magnetic_atom": 18.5}, {"order": "spins opposed in 2/3 of the Ni–Ni pairs at 5.07 Å and none at 8.51 Å", "energy_meV_per_magnetic_atom": 20}]}, "ground_state": {"method": "r²SCAN+U", "program": "dft", "energy_above_hull_meV_per_atom": 69}, "notes_on_the_results": {"notes": ["By their coarse meshes of k-points, the list's energies can be several meV off.", "The runs in the list of orders had another structure, spin state or filling of the orbitals than the ground state, so their energies don't measure the coupling of its spins.", "The crystal's relaxation began in space group P-3 with 12 atoms in the primitive cell, and didn't keep that symmetry.", "The magnetic order is undecided, since the lowest states are too close to rank with confidence. One of them has opposed spins and no net moment, and the values are for another.", "No state is clearly lower than this one, of those found from 20 collinear starts. The list's distances and energies, per Ni, are from rougher runs with fewer k-points, on the structure to which parallel spins first relaxed. With the two compared states relaxed and with the full k-points, the best other state (spins opposed in 2/3 of the pairs at 5.07 Å and all at 8.51 Å) lies 0.7 meV per Ni lower. That is so slight that parallel spins are shown by convention. The list leaves out further states, from +20 up.", "The starting structure's symmetry leaves electrons in a partly filled degenerate level, so strains that split it were tried too, and led to this state.", "Parallel spins gain 138 meV per Ni on leaving the crystal's symmetry, under which the electrons share a degenerate level's orbitals equally. That comes from filling some of those orbitals rather than others, together with the distortion, and mostly from the filling if the atoms hardly move.", "The electrons with a U may settle in several states, and this is the lowest that a search found in this cell."]}}